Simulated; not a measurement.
{"formula": "CaLa2InN", "space_group": "P4/mmm", "property": "optical response and colour of a metal", "method": {"name": "r²SCAN+rVV10", "program": "dft", "known_error": "In our tests on 21 metals, its reflectance near 633 nm missed the measured one by 4 percentage points in the median, but by 19 to 28 in copper, TiN and AuAl₂, and in an earlier test by 38 in VN."}, "notes": ["The spectrum is that of independent particles, without local fields or spin–orbit coupling. The free electrons' damping isn't calculated, but taken as 0.1 eV. The transitions between bands are smeared by 0.1 eV, and their lifetimes, which would smooth peaks and dips, are left out.", "A reflectance is a flat surface's at normal incidence, and the colour is that of its mirror reflection in daylight. They and ε are means over polarisations. The film is free-standing and has that mean ε, and the sunlight is AM1.5G. The sphere is far smaller than the wavelength, and a value for a range is a mean over photon energy.", "r²SCAN+rVV10 misplaces the f levels of La, so the transitions from or to them are unreliable.", "The lowest plasmon is taken as the first energy at which ε₁ rises through zero with an ε₂ under 2, or under 5 if that zero is sharp. The strongest peak of energy loss can lie far higher. Over 8 eV ε₁ often grazes zero, so the plasmon can be many eV wide, and another zero could have counted. Its energy hasn't been tested against measurement."], "values": {"unscreened_plasma_energy_of_free_electrons_eV": 1.79, "least_unscreened_plasma_energy_over_polarisations_eV": 1.71, "polarisation_of_plasmon_and_onset": "none, as they are those of the mean ε", "lowest_plasmon_eV": 10.84, "interband_onset_eV": null, "reflectance_percent": {"450 nm": 45, "550 nm": 48, "633 nm": 47, "650 nm": 46}, "permittivity_at_633_nm": {"ε1": 5.8, "ε2": 17}, "interband_ε2": {"0.5 eV": 28, "0.75 eV": 18, "1 eV": 15, "1.25 eV": 15, "1.5 eV": 17, "2 eV": 17, "3 eV": 8.6, "5 eV": 9.6}, "colour_CIELAB": {"L*": 74, "a*": 0, "b*": 3, "C*": 3}, "sunlight_absorbed_by_an_opaque_piece_percent": 54, "daylight_through_a_10_nm_film_percent": 29, "width_of_hyperbolic_range_eV": 0.0, "absorption_of_a_small_sphere_in_water_um2_per_um3": {"400 to 700 nm": 19, "700 to 1350 nm": 5.7}, "mean_interband_ε2_from_800_to_2500_nm": 17}, "structure": {"cell": {"a": 5.11, "c": 4.942}, "sites": [["Ca", "1a", 0, 0, 0], ["La", "2e", 0, 0.5, 0.5], ["In", "1c", 0.5, 0.5, 0], ["N", "1b", 0, 0, 0.5]], "relaxed_in": "r²SCAN+rVV10", "starting_structure": "a calculated one from the Alexandria database"}, "ground_state": {"method": "r²SCAN+rVV10", "program": "dft", "energy_above_hull_meV_per_atom": 0, "magnetic_order": "none"}, "notes_on_the_results": {"notes": ["The free electrons' plasma energy is 1.79 eV (1.8 across c and 1.7 along c). The mean ε₁ first rises through zero at 0.25 eV, but with an ε₂ of 54 that is too damped to count as a plasmon. The lowest zero that is sharp, or has little loss, is the plasmon at 10.84 eV. By axis, the lowest plasmons are: none under 8 eV (a zero at 0.28 eV is too damped) across c and 7.67 eV (a zero at 0.20 eV is too damped) along c.", "Up to 8 eV, the mean ε₂ of the transitions between bands has a local peak of 9.9 at 4.9 eV. It is already over 1 at 0.3 eV, the lowest energy that is looked at, so no onset is given. A clear window, in which it stays under 1 just above the plasmon, is looked for only where the plasmon lies under 5 eV.", "At 633 nm, depending on the polarisation, it reflects 47% across c and 45% along c, a contrast of 2 points.", "Between 0.5 and 5 eV, a small sphere of it in water absorbs with its most prominent peak at 3.88 eV, where its cross-section for each volume is 51 μm² per μm³ and ε is −2.1 + 6.8i for the polarisation that absorbs most. The sphere's plasmon needs ε₁ near −3.5 and a small ε₂.", "From 3.73 eV to 4.15 eV, ε₁ is negative for one polarisation and positive for another, and that is the widest of several such stretches. But to count as hyperbolic it has to be larger in size than ε₂ in both, and no such range is 0.05 eV wide. Within that stretch it comes nearest at 3.96 eV, where ε is 1.3 + 4.5i across c and −1.6 + 5.9i along c."]}, "run_times": {"this_property": ["r²SCAN+rVV10 single point with independent-particle optics (5 atoms, 432 k-points, 66 empty bands, k·p interpolation between the k-points): 19 min on 4 vCPUs (AMD EPYC)."]}}